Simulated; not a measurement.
{"formula": "La20Fe8C12Te7", "space_group": "Fm-3m", "property": "relaxed structure and formation energy", "method": {"name": "r²SCAN", "program": "dft", "known_error": "On magnetic metals in our tests, it missed measured formation enthalpies by 0.08 eV per atom and volumes by 2% on average. Its competing phases and elements may have used any of our builds. Put on one zero, their energies agreed within 0.13 meV per atom in nine of ten, but about one magnetic run in fifty ended in another state."}, "notes": ["A learned potential took the relaxation's first steps, and DFT finished it. No distortion of lower symmetry was looked for, except any that an order of spins or orbitals brings, so the crystal may be unstable against one.", "The values with spin–orbit coupling rest on a further run, with no atom moved and the spins started along c. All the others leave it out.", "The hull is built from a list of measured and predicted phases of these elements, in the same method. Most of those were relaxed by a learned potential and then loosely by DFT, which in a few left the potential's cell as it was.", "In our tests the cohesive energies of 22 transition metals missed by 0.4 eV per atom on average, and a compound carries its elements' errors in proportion.", "A label such as La1 counts that element's sites, in the structure's order.", "Our list of phases has no other structure of this formula, so none was compared.", "r²SCAN can give a metal moments that are too large, or that the real one lacks, and can choose the wrong order."], "values": {"formation_energy_eV_per_atom": -0.778, "energy_above_hull_meV_per_atom": 0, "cohesive_energy_eV_per_atom": 5.53, "band_gap_eV": 0.0, "states_at_fermi_level_per_eV_per_atom": null, "unenhanced_sommerfeld_coefficient_mJ_per_K2_per_mol_of_atoms": null, "density_g_per_cm3": 6.29, "volume_Å3_per_atom": 23.92, "magnetic_order": "antiferromagnetic", "kind_of_order_is_decided_in_this_method": true, "net_moment_μB_per_formula_unit": 0.0, "formation_energy_with_spin_orbit_eV_per_atom": -0.777, "band_gap_with_spin_orbit_eV": 0.0, "states_at_fermi_level_with_spin_orbit_per_eV_per_atom": null, "dimensions_of_bonding": 3, "is_polar": false, "nearest_neighbours_Å": {"Fe–C": 1.97, "La–C": 2.52, "La–Te": 3.41}, "neighbours": {"La1": "3 C at 2.67 Å, 3 Fe at 3.06 Å, 3 Te at 3.45 Å and 6 La at 3.92 Å [LaC₃Te₃ octahedron, angles 79 to 94°]", "La2": "2 C at 2.52 Å (87° apart), 2 Fe at 3.25 Å, 3 Te (2 at 3.41 and 1 at 4.01 Å) and 9 La (1 at 3.66, 4 at 3.92 and 4 at 4.01 Å)", "Fe": "3 C at 1.97 Å, 3 Fe at 2.61 Å and 6 La (3 at 3.06 and 3 at 3.25 Å)", "C": "2 Fe at 1.97 Å (83° apart) and 4 La (2 at 2.52 and 2 at 2.67 Å)", "Te1": "12 La at 4.01 Å", "Te2": "8 La (4 at 3.41 and 4 at 3.45 Å)"}, "lowest_mixture_of_other_formulas": [{"formula": "La21Fe8C12Te7", "space_group": "Fm-3m", "share_of_atoms": 0.894, "formation_energy_eV_per_atom": -0.752, "structure_is_by_analogy": true}, {"formula": "La2C2Te", "space_group": "C2/m", "share_of_atoms": 0.08, "formation_energy_eV_per_atom": -1.002, "structure_is_from": "our own calculations"}, {"formula": "Fe", "share_of_atoms": 0.021}, {"formula": "LaTe", "space_group": "Fm-3m", "share_of_atoms": 0.005, "formation_energy_eV_per_atom": -1.836, "structure_is_from": "the Materials Project"}], "energy_above_that_mixture_meV_per_atom": -17}, "structure": {"cell": {"a": 16.506}, "sites": [["La", "32f", 0.3619, 0.3619, 0.3619], ["La", "48h", 0, 0.1716, 0.1716], ["Fe", "32f", 0.1942, 0.1942, 0.1942], ["C", "48g", 0.105, 0.25, 0.25], ["Te", "4a", 0, 0, 0], ["Te", "24e", 0.287, 0, 0]], "relaxed_in": "r²SCAN", "before_relaxation": {"source": "a guess, made by putting other elements into another crystal's structure, and relaxing or resizing it with learned potentials", "space_group": "Fm-3m", "cell": {"a": 16.373}, "sites": [["La", "32f", 0.3619, 0.3619, 0.3619], ["La", "48h", 0, 0.1708, 0.1708], ["Fe", "32f", 0.1949, 0.1949, 0.1949], ["C", "48g", 0.1028, 0.25, 0.25], ["Te", "4a", 0, 0, 0], ["Te", "24e", 0.2878, 0, 0]]}}, "notes_on_the_results": {"notes": ["Through its 3 C and 3 Te, La1 shares edges with 9 La and 3 Fe, and corners with 12 La (La–C/Te–La 138 to 156°). Through its 2 C and 3 Te, La2 shares edges with 11 La, and corners with 9 La (La–Te–La 120 to 180°) and 4 Fe. Through its 3 C, Fe shares edges with 3 La, and corners with 6 La and 3 Fe (Fe–C–Fe 83°).", "The formation energy is relative to double hcp La, ferromagnetic bcc Fe, graphite and trigonal Te.", "The relaxed crystal is itself among the listed phases, one built by analogy with a form of La₂₀Mn₈C₁₂Te₇.", "No value is given for the states at the Fermi level or the Sommerfeld coefficient, since the states vary too steeply with energy there for an average to describe them."]}, "run_times": {"relaxation_and_ground_state": ["The learned potential PET-OMat, first guess at the structure, which DFT may not use (47 atoms): 14 s on 4 vCPUs (AMD EPYC).", "r²SCAN single point (47 atoms, 2×2×2 k-mesh, spin-polarised): 59 s on 4 vCPUs (Intel Xeon).", "r²SCAN single point, 27 runs (light settings): from 28 s (47 atoms, 4×4×4 k-mesh) to 5.6 min (94 atoms, 32 k-points, spin-polarised) on 16 vCPUs, summing to 62 min.", "r²SCAN relaxation, 12 runs (spin-polarised): from 48 s (47 atoms, 3×3×3 k-mesh, 8 steps) to 17 min (47 atoms, 4×4×4 k-mesh, 7 steps) on 16 vCPUs, summing to 57 min.", "r²SCAN relaxation (47 atoms, 3×3×3 k-mesh, spin-polarised, 7 steps): 27 min on 4 vCPUs (Intel Xeon).", "r²SCAN relaxation, 3 runs (47 atoms, spin-polarised): from 3.5 min (5×5×5 k-mesh, 2 steps) to 6.4 min (4×4×4 k-mesh, 7 steps) on 16 vCPUs (Intel Xeon), summing to 15 min.", "r²SCAN single point, 3 runs (47 atoms, 4×4×4 k-mesh, spin-polarised, light settings): 3.3 to 12 min each on 4 vCPUs (Intel Xeon), summing to 22 min.", "r²SCAN single point, 6 runs (spin-polarised): from 3.2 min (47 atoms, 4×4×4 k-mesh, light settings) to 6.6 min (47 atoms, 72 k-points) on 16 vCPUs (Intel Xeon), summing to 26 min.", "r²SCAN single point with band energies (47 atoms, 5×5×5 k-mesh, bands at 20 k-points, spin-polarised): 2.4 min on 16 vCPUs (Intel Xeon).", "r²SCAN single point with density of states (47 atoms, 16 k-points, 128-point k-mesh for the density of states, spin-polarised): 4.2 min on 4 vCPUs (Intel Xeon).", "r²SCAN+SOC single point with density of states (47 atoms, 16 k-points, 128-point k-mesh for the density of states): 1.9 h on 16 vCPUs (Intel Xeon).", "Together these used 78 vCPU-hours."]}}